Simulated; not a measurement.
{"formula": "La2Zr2O7", "space_group": "C2/m", "property": "surface energy and band edges", "of": {"face": "(1 1 0)", "termination": "O, with O at 0.26 Å and La at 0.77 Å beneath it as cut"}, "method": {"name": "r²SCAN on a slab, with HSE06 for the band edges that are marked so", "program": "dft", "known_error": "In our tests on ten faces, ionisation energies were on average 0.4 eV off in HSE06 and 0.8 in r²SCAN, and up to 1.1 and 1.7 too low (MgO), and seven faces' affinities 0.3 and 0.4 eV off on average, and up to 0.9 and 1.2; the surface energy is untested."}, "notes": ["The band edges are the crystal's own, and leave out the face's states in the gap.", "The cut breaks 11.5 La–O (2.44 to 2.49 Å) and 5.8 Zr–O (2.42 Å) bonds per nm², for the two new faces together.", "The slab is bare and stoichiometric. A learned potential (PET-OMat) chose its cut and starting positions, from which r²SCAN relaxed it, with its middle held. A reconstruction may have been missed.", "The remaining notes are on the crystal's structure and ground state.", "The gap in r²SCAN is typically 20 to 30% too narrow, by our tests."], "structure": {"cell": {"a": 7.189, "b": 10.04, "c": 5.651, "beta": 100.51}, "sites": [["La", "4g", 0, 0.3072, 0], ["Zr", "4i", 0.2531, 0, 0.4023], ["O", "2c", 0, 0, 0.5], ["O", "4i", 0.4412, 0, 0.7195], ["O", "8j", 0.2327, 0.1642, 0.2057]], "relaxed_in": "r²SCAN", "starting_structure": "a calculated one from the Alexandria database", "slab": {"atoms": 33, "thickness_A": 17.3, "surface_cell": {"a": 5.65, "b": 6.17, "gamma": 83.9}}}, "values": {"surface_energy_J_per_m2": 1.01, "ionisation_energy_eV": 6.67, "electron_affinity_eV": 2.07, "ionisation_energy_hse06_eV": 7.4, "electron_affinity_hse06_eV": 1.76, "gap_at_face_eV": 4.16, "filled_surface_states_above_valence_top_eV": 0.44, "tensile_surface_stress_averaged_over_directions_N_per_m": 1.2, "outer_atoms_move_out_from_slab_middle_A": {"O": -0.19}}, "ground_state": {"method": "r²SCAN", "program": "dft", "energy_above_hull_meV_per_atom": 156, "magnetic_order": "none"}, "notes_on_the_results": {"notes": ["The remaining notes are on the crystal's structure and ground state.", "The crystal lies 156 meV per atom above another structure of this formula, a measured one (COD 2002248) in space group Fd-3m."]}, "run_times": {"this_property": ["The learned potential PET-OMat, first guess at the structure, which DFT may not use (11 atoms): 9 s on 4 vCPUs (AMD EPYC).", "The learned potential PET-OMat, screening and relaxations of candidate slabs, 3 runs (at most 128 atoms): from 42 s (1 face) to 13 min (14 faces) on 16 vCPUs, summing to 16 min.", "r²SCAN relaxation in a fixed cell, 6 runs (cell with vacuum): from 14 s (33 atoms, 9 k-points, 5 steps) to 39 s (55 atoms, 6 k-points, 8 steps) on 16 vCPUs (AMD EPYC), summing to 2.2 min.", "r²SCAN single point, 6 runs (cell with vacuum): from 9 s (33 atoms, 12 k-points) to 30 s (55 atoms, 12 k-points) on 16 vCPUs (AMD EPYC), summing to 1.7 min.", "r²SCAN single point, 6 runs: from 10 s (11 atoms, 84 k-points) to 24 s (33 atoms, 4 k-points, cell with vacuum) on 4 vCPUs (AMD EPYC), summing to 96 s.", "r²SCAN single point with band energies, 3 runs (cell with vacuum): from 36 s (44 atoms, 12 k-points, bands at 29 k-points) to 74 s (55 atoms, 12 k-points, bands at 20 k-points) on 16 vCPUs (AMD EPYC), summing to 2.5 min.", "r²SCAN single point with band energies, 2 runs (11 atoms, bands at 1 k-point): 6 s (30 k-points) and 7 s (36 k-points) on 4 vCPUs (AMD EPYC).", "HSE06 single point with band energies (11 atoms, 30 k-points, bands at 3 k-points): 14 s on 16 vCPUs (AMD EPYC).", "HSE06 single point, 3 runs (cell with vacuum): from 23 s (22 atoms, 6 k-points) to 33 s (33 atoms, 6 k-points) on 16 vCPUs (AMD EPYC), summing to 88 s.", "Together these used 6.4 vCPU-hours.", "These runs were for 3 cuts of its faces together."]}}